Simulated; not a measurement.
{"material": "amorphous SiO₂/largely crystalline HfO₂ with an oxide layer of 75% Y and 25% Ta", "family": "dipole layers between amorphous silica and largely crystalline hafnia", "design": {"dopant": "Y", "codopant": "Ta", "share": 25}, "added_cations_1e14_per_cm2": {"Ta": 1.81, "Y": 5.44}, "method": "Learned potentials made this structure. NEP89 quenched the two films, and PET-MAD relaxed them, and then, with every mass set to 25 u, melted the middle of the stack at 5000 K, held it at 3200 K for 4.5 ps, cooled it to 1400 K in 9 ps and then to 100 K, and relaxed it. r²SCAN at 500 eV (PAW, Γ point, dipole correction) then relaxed it for up to 12 steps, towards 0.12 eV/Å. Atoms tagged 0 stayed where the potentials put them, and those tagged 2 moved as one body. The undoped stacks' and crystalline oxides' values were calculated beforehand in the DFT code, with the same PAW files. A threshold shift is the vacuum step of a blank, which is the same stack with a layer of HfO₂, less this stack's.", "check_against_measurements": "This method missed its check: for six elements, differences between mean shifts were 0.32 V off, where 0.25 was allowed and predicting no change gives 0.44. That supports a large change's direction, and not its size. The other quantities are unchecked. Measured with Y alone, in other stacks: −0.14 V for 0.1 nm of its oxide, and −0.22 V for 0.7 nm (Zheng et al., IEEE Transactions on Electron Devices, 2022).", "limits": "There is no silicon channel, gate metal or fixed charge, and the layer was put at the interface by hand. The potentials have no explicit long-range electrostatics. PET-MAD's energies favour large dipoles more than r²SCAN's do, so it probably exaggerates differences between layers. The slab's free faces can set its gap. The melt's height is fixed by an assumed volume for each oxide, which the added thickness mostly repeats.", "note": "This is one small glass. Its step scatters from glass to glass by 0.6 to 1.2 V, depending on the layer, so only the mean of many is a prediction. A state's shares are as the DFT code divides it among the atoms, and another division would give other shares.", "zero_of_the_shifts": "The blank only adds HfO₂ to HfO₂, which should shift nothing, yet its vacuum step lies 0.26 ± 0.05 V from that of the stack with no layer, for an unknown cause. So the zero of these shifts is unsure by about that much, and those from the blank were mostly more negative than the measured ones. This layer's mean shift is negative from the blank and positive from the stack with no layer, so the calculation doesn't show which way it moves a threshold.", "threshold_shift_of_all_cells_V": {"mean": -0.205, "standard_error": 0.072, "cells": 128, "mean_from_the_stack_with_no_layer": 0.06}, "r2SCAN": {"vacuum_step_hafnia_less_silica_eV": -1.013, "slab_gap_eV": 4.016, "highest_filled_state_shares": {"Si": 0.0, "O": 0.96, "Hf": 0.03, "Y": 0.0, "Ta": 0.0}, "lowest_empty_state_shares": {"Si": 0.0, "O": 0.39, "Hf": 0.17, "Y": 0.01, "Ta": 0.43}, "threshold_shift_V": -1.069, "largest_force_left_eV_per_angstrom": 0.077, "dopants": {"Ta": {"effective_coordination_number": 4.82, "oxygen_bond_angstrom": 1.934, "share_of_its_oxygens_on_Si": 0.09, "share_of_its_oxygens_on_Hf": 0.82}, "Y": {"effective_coordination_number": 5.45, "oxygen_bond_angstrom": 2.281, "share_of_its_oxygens_on_Si": 0.48, "share_of_its_oxygens_on_Hf": 0.69}}, "Si_O_Si_bridges": 38, "oxygens_on_one_Si": 21, "O_O_bonds": 0}, "structure_from_the_learned_potentials": {"cell_angstrom": [10.5, 10.5, 29.0], "elements": "Si Si Si O O Si O Si O O O O O Si O Si O Si O O O Si O O Si O O O O O Si Si Si O Si Si O Si O O O O Si O Si O O O O O Si Si O O O Si Si O O O Si O O Si O O O O O O O O Hf O O O Hf O O O O O O O O O O O Hf Hf O O O O Hf O Hf Hf Hf Hf Hf O O O O Hf O Hf O Hf Hf O O O O Hf O O Hf O Hf Hf Hf O O Hf Hf O Hf Hf O O O O Hf O O O O O O O O O O Y O Ta Y Y O Y O O O O O Y Y O O O O Ta O O", "tags": "1000001001111010101000100000111111001100000110100011111111101111011010001222122122122221111112211121212112121222112111222112211122122121112212211111111111111111111111", "positions_angstrom": [[5.257, 6.026, 13.342], [4.351, 6.326, 8.678], [2.448, 8.462, 7.829], [2.838, 4.144, 5.989], [7.627, 9.33, 5.132], [5.653, 1.527, 7.579], [5.221, 0.664, 8.864], [7.677, 0.293, 5.826], [6.146, 0.677, 6.259], [9.917, 5.052, 16.143], [8.73, 10.127, 11.738], [3.077, 6.012, 9.835], [6.272, 0.274, 16.051], [7.079, 5.138, 5.932], [10.1, 9.595, 14.089], [1.261, 4.443, 6.239], [1.705, 3.789, 10.26], [0.442, 7.311, 6.18], [3.812, 9.876, 10.845], [1.574, 8.473, 6.446], [0.241, 3.421, 5.438], [9.214, 2.897, 5.754], [4.404, 6.171, 18.377], [8.537, 1.519, 5.095], [8.112, 7.9, 5.762], [5.745, 7.101, 8.52], [7.882, 7.853, 7.383], [10.353, 6.924, 7.631], [0.217, 1.852, 13.292], [0.631, 0.245, 11.069], [0.04, 7.541, 9.138], [9.675, 10.303, 10.458], [0.213, 6.442, 16.652], [0.4, 6.115, 9.932], [7.291, 6.694, 8.372], [4.309, 4.074, 6.668], [8.682, 7.74, 12.893], [8.803, 9.332, 13.148], [3.362, 9.729, 8.177], [4.557, 2.524, 6.98], [8.149, 4.062, 5.37], [8.451, 0.153, 7.244], [8.473, 1.536, 8.112], [9.715, 8.808, 9.728], [3.8, 0.165, 9.444], [7.405, 5.312, 7.524], [1.539, 8.272, 9.181], [3.285, 7.091, 7.744], [7.002, 2.208, 8.182], [9.685, 7.836, 5.327], [6.319, 9.558, 14.918], [0.907, 5.823, 13.723], [8.083, 6.583, 9.743], [6.862, 5.955, 13.474], [9.88, 5.294, 13.341], [1.2, 0.946, 12.449], [5.448, 3.415, 11.881], [9.123, 1.005, 9.513], [4.287, 3.458, 10.718], [4.376, 4.826, 8.102], [2.867, 2.705, 10.579], [4.724, 6.928, 12.139], [6.808, 4.106, 11.451], [1.561, 5.09, 9.334], [0.984, 4.418, 7.859], [2.883, 1.525, 9.479], [7.536, 9.952, 13.953], [9.368, 2.627, 7.352], [2.182, 10.366, 13.194], [7.318, 6.586, 5.197], [1.026, 5.926, 5.602], [5.529, 4.662, 5.742], [0.402, 9.75, 15.909], [3.686, 6.305, 22.082], [6.174, 1.059, 23.841], [3.686, 9.805, 22.084], [8.61, 4.522, 17.891], [6.216, 6.306, 21.885], [0.969, 6.301, 21.906], [10.011, 3.124, 18.068], [6.173, 4.557, 23.839], [3.374, 1.052, 23.902], [7.295, 4.654, 19.471], [8.613, 8.053, 23.905], [0.928, 4.552, 23.862], [6.174, 8.062, 23.835], [8.943, 2.798, 22.09], [3.395, 10.062, 18.762], [5.414, 9.694, 19.258], [5.68, 6.646, 16.644], [8.476, 2.323, 15.816], [1.976, 1.546, 19.01], [7.367, 2.428, 18.266], [6.215, 9.812, 21.881], [2.225, 6.303, 23.485], [9.123, 10.319, 16.865], [2.887, 8.264, 17.807], [3.601, 4.077, 15.004], [10.061, 1.05, 22.385], [1.43, 10.147, 19.791], [7.466, 9.804, 23.469], [5.121, 8.043, 20.295], [0.97, 9.804, 21.904], [4.745, 4.659, 16.559], [4.834, 4.456, 20.173], [2.225, 2.801, 23.485], [4.855, 8.468, 17.449], [10.058, 4.55, 22.387], [4.516, 2.675, 18.346], [7.466, 6.303, 23.472], [2.225, 9.803, 23.486], [8.943, 9.801, 22.088], [2.182, 7.98, 19.732], [5.251, 1.014, 20.221], [6.218, 2.802, 21.882], [0.602, 2.851, 19.686], [1.624, 6.59, 17.51], [10.075, 7.975, 20.255], [7.466, 2.8, 23.471], [3.373, 8.053, 23.901], [4.804, 4.555, 22.366], [6.046, 2.812, 19.737], [5.986, 6.236, 19.798], [0.97, 2.797, 21.903], [3.689, 2.804, 22.086], [0.827, 6.386, 19.75], [4.016, 0.747, 13.3], [2.522, 3.554, 16.769], [4.804, 8.056, 22.363], [4.806, 1.055, 22.365], [5.389, 1.906, 12.444], [0.929, 8.054, 23.862], [8.612, 4.55, 23.903], [0.948, 1.168, 16.041], [10.059, 8.053, 22.387], [10.231, 4.631, 20.341], [2.083, 4.535, 19.332], [10.366, 0.997, 20.28], [0.93, 1.054, 23.862], [8.616, 1.049, 23.904], [0.664, 9.46, 18.138], [8.943, 6.302, 22.093], [3.372, 4.554, 23.9], [7.209, 10.155, 18.569], [0.81, 6.762, 15.062], [0.018, 2.93, 15.158], [9.732, 7.82, 16.472], [3.614, 4.317, 18.209], [8.511, 6.575, 14.85], [8.879, 8.56, 18.454], [9.832, 6.178, 18.276], [8.252, 5.747, 11.719], [7.009, 7.231, 18.442], [2.388, 9.407, 16.229], [4.534, 6.276, 14.786], [1.629, 6.661, 12.577], [7.346, 5.495, 16.497], [2.94, 7.855, 11.48], [2.892, 1.182, 17.028], [1.771, 4.484, 14.237], [3.734, 2.051, 14.829], [4.921, 9.71, 14.125], [6.689, 8.064, 15.49], [7.753, 1.061, 16.957], [2.506, 1.975, 12.001], [4.776, 4.378, 13.157]]}, "structure_after_r2SCAN": {"cell_angstrom": [10.5, 10.5, 29.0], "elements": "Si Si Si O O Si O Si O O O O O Si O Si O Si O O O Si O O Si O O O O O Si Si Si O Si Si O Si O O O O Si O Si O O O O O Si Si O O O Si Si O O O Si O O Si O O O O O O O O Hf O O O Hf O O O O O O O O O O O Hf Hf O O O O Hf O Hf Hf Hf Hf Hf O O O O Hf O Hf O Hf Hf O O O O Hf O O Hf O Hf Hf Hf O O Hf Hf O Hf Hf O O O O Hf O O O O O O O O O O Y O Ta Y Y O Y O O O O O Y Y O O O O Ta O O", "tags": "1000001001111010101000100000111111001100000110100011111111101111011010001222122122122221111112211121212112121222112111222112211122122121112212211111111111111111111111", "positions_angstrom": [[5.07, 5.773, 13.135], [4.351, 6.326, 8.678], [2.448, 8.462, 7.829], [2.838, 4.144, 5.989], [7.627, 9.33, 5.132], [5.653, 1.527, 7.579], [5.179, 0.711, 8.879], [7.677, 0.293, 5.826], [6.146, 0.677, 6.259], [9.636, 4.671, 15.89], [8.583, 9.958, 11.638], [3.019, 5.952, 9.791], [5.953, -0.101, 15.834], [7.079, 5.138, 5.932], [9.982, 9.263, 13.878], [1.261, 4.443, 6.239], [1.594, 3.741, 10.256], [0.442, 7.311, 6.18], [3.82, 9.957, 10.861], [1.574, 8.473, 6.446], [0.241, 3.421, 5.438], [9.214, 2.897, 5.754], [3.976, 5.798, 18.062], [8.537, 1.519, 5.095], [8.112, 7.9, 5.762], [5.745, 7.101, 8.52], [7.882, 7.853, 7.383], [10.353, 6.924, 7.631], [0.176, 1.575, 13.306], [0.521, 0.115, 11.0], [0.037, 7.516, 9.132], [9.562, 10.224, 10.402], [-0.096, 6.05, 16.443], [0.375, 6.097, 9.919], [7.291, 6.694, 8.372], [4.309, 4.074, 6.668], [8.449, 7.492, 12.718], [8.64, 9.065, 12.994], [3.362, 9.729, 8.177], [4.557, 2.524, 6.98], [8.149, 4.062, 5.37], [8.451, 0.153, 7.244], [8.473, 1.536, 8.112], [9.659, 8.78, 9.616], [3.756, 0.187, 9.418], [7.405, 5.312, 7.524], [1.531, 8.266, 9.181], [3.285, 7.091, 7.744], [7.002, 2.208, 8.182], [9.685, 7.836, 5.327], [6.11, 9.204, 14.691], [0.753, 5.558, 13.542], [8.096, 6.571, 9.718], [6.669, 5.649, 13.263], [9.741, 5.091, 13.082], [1.126, 0.726, 12.388], [5.349, 3.212, 11.663], [9.062, 0.998, 9.526], [4.16, 3.251, 10.543], [4.376, 4.826, 8.102], [2.697, 2.591, 10.506], [4.569, 6.751, 11.978], [6.672, 3.926, 11.182], [1.553, 5.078, 9.348], [0.984, 4.418, 7.859], [2.696, 1.431, 9.38], [7.403, 9.669, 13.861], [9.368, 2.627, 7.352], [2.121, 10.052, 12.968], [7.318, 6.586, 5.197], [1.026, 5.926, 5.602], [5.529, 4.662, 5.742], [0.184, 9.287, 15.749], [3.227, 5.834, 21.762], [5.714, 0.587, 23.521], [3.227, 9.333, 21.764], [8.289, 4.101, 17.675], [5.757, 5.834, 21.564], [0.509, 5.83, 21.586], [9.76, 2.701, 17.679], [5.713, 4.085, 23.519], [2.915, 0.58, 23.582], [6.877, 4.225, 19.175], [8.154, 7.581, 23.585], [0.469, 4.08, 23.542], [5.714, 7.59, 23.514], [8.484, 2.327, 21.77], [3.079, 9.571, 18.565], [5.127, 9.252, 19.053], [5.409, 6.284, 16.385], [8.209, 1.932, 15.584], [1.669, 1.084, 18.747], [7.11, 2.013, 18.051], [5.756, 9.341, 21.56], [1.766, 5.831, 23.165], [8.842, 9.927, 16.625], [2.655, 7.746, 17.661], [3.395, 3.658, 14.705], [9.601, 0.578, 22.065], [1.101, 9.692, 19.53], [7.007, 9.332, 23.149], [4.654, 7.57, 19.996], [0.511, 9.332, 21.584], [4.443, 4.27, 16.294], [4.416, 4.009, 19.836], [1.766, 2.329, 23.165], [4.606, 8.086, 17.223], [9.598, 4.078, 22.067], [4.178, 2.251, 17.999], [7.007, 5.831, 23.152], [1.766, 9.331, 23.166], [8.483, 9.329, 21.768], [1.802, 7.519, 19.539], [4.858, 0.592, 19.914], [5.758, 2.33, 21.562], [0.253, 2.366, 19.367], [1.289, 6.136, 17.342], [9.654, 7.489, 19.975], [7.006, 2.328, 23.151], [2.914, 7.581, 23.581], [4.345, 4.083, 22.046], [5.672, 2.376, 19.42], [5.571, 5.798, 19.505], [0.511, 2.325, 21.583], [3.229, 2.332, 21.766], [0.441, 5.939, 19.472], [3.997, 0.454, 12.94], [2.188, 3.131, 16.443], [4.344, 7.585, 22.043], [4.346, 0.583, 22.045], [5.364, 1.709, 12.243], [0.47, 7.582, 23.542], [8.153, 4.078, 23.583], [0.765, 0.679, 15.93], [9.6, 7.581, 22.067], [9.774, 4.132, 19.979], [1.712, 4.058, 19.047], [9.979, 0.54, 19.951], [0.47, 0.582, 23.542], [8.156, 0.577, 23.584], [0.32, 8.98, 17.92], [8.484, 5.83, 21.773], [2.913, 4.082, 23.58], [6.901, 9.764, 18.347], [0.585, 6.432, 14.918], [-0.129, 2.545, 15.228], [9.419, 7.428, 16.24], [3.235, 3.897, 17.898], [8.278, 6.231, 14.625], [8.523, 8.17, 18.196], [9.472, 5.78, 18.004], [8.146, 5.497, 11.545], [6.657, 6.841, 18.253], [2.144, 8.888, 16.07], [4.333, 6.003, 14.57], [1.533, 6.494, 12.506], [7.078, 5.133, 16.295], [2.798, 7.863, 11.625], [2.724, 0.671, 16.79], [1.609, 4.21, 13.992], [3.597, 1.67, 14.563], [4.786, 9.34, 13.768], [6.454, 7.713, 15.272], [7.481, 0.668, 16.704], [2.396, 1.8, 11.917], [4.611, 4.13, 12.927]]}, "run_times": ["melt and quench of 2 cells with the learned potential PET-MAD, 64 runs (166 atoms): 3,038 to 5,411 s each on 4 vCPUs (AMD EPYC).", "r²SCAN relaxation, 128 runs (166 atoms): 117 to 782 s each on 16 vCPUs (AMD EPYC, Intel Xeon).", "HSE06 single point, 4 runs (166 atoms): 373 to 841 s each on 16 vCPUs (AMD EPYC, Intel Xeon)."]}